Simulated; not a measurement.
{"subject": "Diffusion of one Cu adatom on two layers of pseudomorphic Al on Ru(0001)", "series": ["Adatoms on two layers of pseudomorphic Al on Ru(0001), in which the adatom changes", "Cu adatoms on Ru(0001), with a pseudomorphic cap beneath them, in which the cap changes"], "substrate": "The cell has Al₃₂Ru₄₈ and one adatom, in 10.79 × 10.79 Å at 60°, and is 24.0 Å high. It was cut from the hcp crystal (a = 2.697 Å in r²SCAN+rVV10, and r²SCAN+rVV10's c/a of 1.577), with close-packed rows along x, and its lowest 32 atoms are held. The added element's arrangement is a chosen model, begun on the sites that continue the metal's own stacking, and wasn't compared with others, such as mixed, clustered or misfitted ones. The clean slab was relaxed in each semilocal method, also from one random shake, which found nothing lower by over 0.02 eV. No other reconstruction was tried, whatever the real face does.", "method": {"r²SCAN+rVV10": "Plane-wave PAW in the DFT code, with a cutoff of 450 eV (the middle of a smooth one), 3 × 3 k-points centred on Γ, Gaussian smearing of 0.15 eV extrapolated to zero, and a dipole correction. Sites and saddles were run without spin, unless a test of each found a lower magnetic state. Each site and saddle is converged to 0.03 eV/Å on DFT's own forces, and each saddle's DFT curvature along its path is negative or nearly zero, unless a doubt says otherwise. Forces had an SCF tolerance of 1e-6 eV an atom, which is looser than the default. Each energy had the default, and the program's search for lower electronic states.", "PBEsol": "Converged in the same way at its own lattice constant (-0.2%), with a cutoff of 420 eV. Its points began at r²SCAN+rVV10's, and it had no search of its own for other sites or paths.", "RPBE": "Converged in the same way at its own lattice constant (+1.4%), with a cutoff of 420 eV. r²SCAN+rVV10's points didn't give its barriers, so it had a search of its own, from those paths.", "search": "The learned potential PET-MAD-S v1.6.0, corrected to this case's 52 r²SCAN+rVV10 points, proposed the structures. From 6 unlike places it found 2 sites and traced 1 path between sites, and 4 exchanges with one surface atom, of which DFT followed the lowest if it came within about 0.6 eV of the hops. Every energy here is DFT's, but which sites a saddle joins, and the stability of each point in other directions, rest on that corrected potential.", "left_out": "The energies have no zero-point or thermal part, and no spin–orbit coupling. The cell is neutral, and the surface has no defects but those named."}, "known_errors": ["No measurement on a strained, capped, alloyed or partly covered metal was compared. Against 87 measured barriers on flat faces, mostly of metals, r²SCAN+rVV10's median error is 26% (0.08 eV), more often too high than too low, which misses our mark of 20%. Between cases that share an adatom or a substrate and differ by over 0.1 eV, it has the right order in 169 of 186 pairs, with a mean error of 47% of the mean difference. The measurements have errors too, and those of different laboratories sometimes differ severalfold. On the 67 that all three have, the median errors are 25% in r²SCAN+rVV10, 26% in PBEsol and 19% in RPBE.", "Against 26 measured adsorption energies of metal atoms, nearly all on metals, r²SCAN+rVV10's median error is 26% (0.53 eV; always guessing the measured median gives 15%), and it binds too strongly in 21. That misses our mark of 10%.", "A harder search from other starts, begun on another potential, was made for 24 random cases of this sort. It changed none of 31 barriers by over 0.03 eV, and 2 more had a value in only one of the searches. Rearranged structures are only met by chance, and it met one over 0.1 eV below the usual search's lowest in 1 of those cases. In one its lowest site was 1.6 eV (20%) higher.", "In 15 random cases on flat metals, two more layers with a finer k-mesh and more vacuum changed barriers by a mean of 0.01 eV (2% of their mean size) and at most 0.03 eV, and adsorption energies by a mean of 0.04 eV (1% or less of their mean size) and at most 0.14 eV. In 1 case the larger cell gave no barrier. In one more the two cells' lowest sites were unlike structures, 2.8 eV apart.", "In 11 random cases on flat metals, a wider cell changed barriers by a mean of 0.01 eV (3% of their mean size) and at most 0.07 eV, and adsorption energies by a mean of 0.04 eV (1% of their mean size) and at most 0.11 eV. In one more the two cells' lowest sites were unlike structures, 1.1 eV apart."], "meanings": "An adsorption energy is from the clean slab and the free atom, and is negative where the atom binds. A barrier for hopping is the highest saddle on the lowest route that was found from the adatom's lowest site to a copy of it, less that site's energy. A structure counts as rearranged, and not as a site, if an atom of the slab has left its place, or if the adatom lies over 2 Å below where it would touch the slab from above (by covalent radii).", "doubts": ["Some of these results are doubtful; see the notes after them."], "energies_eV": {"barrier for hopping, in the easiest direction": {"r²SCAN+rVV10": 0.018, "PBEsol": 0.004, "RPBE": 0.022}, "adsorption energy": {"r²SCAN+rVV10": -2.737, "PBEsol": -2.768, "RPBE": -2.092}}, "not_found": ["The barrier for exchange with a surface atom isn't given in r²SCAN+rVV10, as its top is the whole top layer's own slide.", "The barrier for exchange with a surface atom isn't given in PBEsol, as its top is the whole top layer's own slide.", "The barrier for exchange with a surface atom isn't given in RPBE, as its top is the whole top layer's own slide.", "The energy after an exchange from the adatom's lowest site isn't given in r²SCAN+rVV10, as the whole top layer has slid in that structure, to a stacking that is about 2 eV lower with no adatom.", "The adsorption energy in the rearranged structure isn't given in r²SCAN+rVV10, as the whole top layer has slid in that structure, to a stacking that is about 2 eV lower with no adatom."], "agreement_between_methods": ["The barrier for hopping spans 0.018 eV among these 3 methods, or 123% of their mean size.", "The adsorption energy spans 0.676 eV among these 3 methods, or 27% of their mean size.", "They agree on the sign of each energy that more than one of them gives."], "rates_per_second": {"about": "At 25, 100, 250 and 400 °C, for crossing one copy of that saddle from the site that its barrier counts from, by transition-state theory with no tunnelling or recrossing. Every method takes r²SCAN+rVV10's prefactors, which treat the adatom alone, on a held slab, as a quantum harmonic oscillator. The prefactors haven't been checked against measurements, and an error of 0.1 eV in a barrier changes a rate 49-fold at 25 °C and 5.6-fold at 400 °C.", "hopping, in the easiest direction": {"prefactor": "2.7e12, 2.7e12, 2.7e12, 2.7e12 (from vibrations of 3.2, 3.2 and 5.3 THz at the site, and 3.8 and 5.3 THz across the saddle)", "note": "The barrier is under 3 kT from 25 °C in r²SCAN+rVV10, PBEsol and RPBE. The motion is then no longer by separate hops, and the rate is only a scale.", "r²SCAN+rVV10": "1.3e12, 1.5e12, 1.8e12, 2.0e12", "PBEsol": "2.3e12, 2.4e12, 2.5e12, 2.5e12", "RPBE": "1.1e12, 1.4e12, 1.6e12, 1.8e12", "fastest_over_slowest": "2, 1.8, 1.5, 1.4"}}, "routes_in_r²SCAN+rVV10": {"barrier for hopping, in the easiest direction": "Routes of this height span the whole plane. On the corrected potential one of them has 2 moves, of 1.6 and 1.6 Å, and advances by (1.4, 2.3) Å."}, "sites_and_saddles_in_r²SCAN+rVV10": {"lowest site": {"place": "an hcp hollow (above an atom of the second layer)", "nearest_neighbours_A": "3 Al at 2.36", "height_over_the_clean_slab's_outermost_atom_A": 1.69, "most_displaced_atom_of_the_slab": "Al, by 0.08 Å", "adatom's_Hirshfeld_moment_muB": 0.0, "change_in_the_work_function_eV": -0.17, "atoms_around_the_adatom_A": "Cu 0.00 0.00 0.00; Al 1.41 0.81 -1.72; Al -1.41 0.81 -1.72; Al 0.00 -1.63 -1.71; Al 0.00 3.12 -1.68; Al -2.71 -1.57 -1.68; Al 2.71 -1.57 -1.68; Al 0.01 0.00 -4.05"}, "saddle of the hop": {"energy_over_the_lowest_site_eV": 0.018, "place": "0.4 Å from a bridge", "nearest_neighbours_A": "2 Al at 2.34, 1 Al at 2.49", "height_over_the_clean_slab's_outermost_atom_A": 1.67, "most_displaced_atom_of_the_slab": "Al, by 0.16 Å", "adatom's_Hirshfeld_moment_muB": 0.0, "change_in_the_work_function_eV": -0.18, "adatom's_rough_share_of_the_motion_along_the_path": 0.67, "atoms_around_the_adatom_A": "Cu 0.00 0.00 0.00; Al -0.40 1.46 -1.78; Al 1.06 -1.08 -1.78; Al -1.70 -0.98 -1.53; Al 2.29 1.32 -1.55; Al -3.08 1.36 -1.68; Al -0.36 -3.35 -1.68"}, "saddle of the exchange, whose barrier isn't given": {"energy_over_the_lowest_site_eV": 0.0, "nearest_neighbours_A": "2 Al at 2.36, 1 Al at 2.38", "height_over_the_clean_slab's_outermost_atom_A": 1.7, "most_displaced_atom_of_the_slab": "Al, by 0.34 Å", "adatom's_Bader_charge_e": -1.2, "adatom's_Hirshfeld_moment_muB": 0.0, "change_in_the_work_function_eV": -0.19, "adatom's_rough_share_of_the_motion_along_the_path": 0.05, "atoms_around_the_adatom_A": "Cu 0.00 0.00 0.00; Al -1.40 0.79 -1.73; Al 1.41 0.79 -1.72; Al 0.00 -1.65 -1.71; Al 0.00 3.10 -1.67; Al -2.70 -1.59 -1.68; Al 2.71 -1.59 -1.68; Al 0.00 0.21 -4.07"}, "other site 1": {"energy_over_the_lowest_site_eV": 0.007, "place": "an fcc hollow (above no atom of the second layer)", "nearest_neighbours_A": "3 Al at 2.38", "height_over_the_clean_slab's_outermost_atom_A": 1.71, "most_displaced_atom_of_the_slab": "Al, by 0.08 Å", "adatom's_Hirshfeld_moment_muB": 0.0, "change_in_the_work_function_eV": -0.2, "atoms_around_the_adatom_A": "Cu 0.00 0.00 0.00; Al 0.00 1.63 -1.74; Al -1.41 -0.81 -1.74; Al 1.41 -0.82 -1.74; Al -2.70 1.56 -1.70; Al 0.00 -3.12 -1.70; Al 2.70 1.56 -1.70"}}, "in_the_other_searches": {"RPBE": {"lowest site": {"place": "an fcc hollow (above no atom of the second layer)", "nearest_neighbours_A": "3 Al at 2.45", "size_of_the_adatom's_moment_muB": 0.0}, "saddle of the easiest hop": {"place": "0.4 Å from a bridge", "nearest_neighbours_A": "2 Al at 2.39, 1 Al at 2.54", "size_of_the_adatom's_moment_muB": 0.0}}}, "clean_surface": {"work_function_eV": {"r²SCAN+rVV10": 4.02, "PBEsol": 3.97, "RPBE": 3.86}}, "free_atom": {"moment_muB": {"r²SCAN+rVV10": 1.0, "PBEsol": 1.0, "RPBE": 1.0}}, "notes_on_the_results": {"doubts": ["The search met a structure in which the whole top layer has slid to another stacking, and which is 2.05 eV lower in r²SCAN+rVV10 and 1.85 eV lower in RPBE. "]}, "run_times": ["r²SCAN+rVV10 relaxation of a bulk metal in the DFT code (2 atoms): 12 s on 8 vCPUs (AMD EPYC).", "r²SCAN+rVV10 relaxation of a clean slab (80 atoms): 360 s on 16 vCPUs (AMD EPYC).", "search for sites and paths on the learned potential PET-MAD-S v1.6.0 (81 atoms): 374 s on 8 vCPUs (AMD EPYC).", "r²SCAN+rVV10 single points that steer the search in the DFT code, 5 runs (81 atoms): 123 to 359 s each on 16 vCPUs (AMD EPYC, Intel Xeon, Intel Xeon 6975P-C).", "search for sites and paths on the learned potential PET-MAD-S v1.6.0, corrected to the DFT points so far, 8 runs (81 atoms): 378 to 1,195 s each on 8 vCPUs (AMD EPYC, Intel Xeon).", "r²SCAN+rVV10 points that settle a minimum, and its search for lower states, in the DFT code, 5 runs (81 atoms): 355 to 1,948 s each on 16 vCPUs (AMD EPYC, AMD EPYC 9755, Intel Xeon).", "r²SCAN+rVV10 points that settle a saddle, and its search for lower states, in the DFT code, 5 runs (81 atoms): 118 to 1,815 s each on 16 vCPUs (AMD EPYC, Intel Xeon).", "r²SCAN+rVV10 single point of a clean slab, with the search for lower states, in the DFT code (80 atoms): 517 s on 16 vCPUs (AMD EPYC).", "r²SCAN+rVV10 states of a free atom in the DFT code (1 atoms): 31 s on 8 vCPUs (AMD EPYC).", "r²SCAN+rVV10 single points for the adatom's vibrations in the DFT code, 2 runs (81 atoms): 294 to 305 s each on 16 vCPUs (Intel Xeon, Intel Xeon 6975P-C).", "PBEsol relaxation of a bulk metal in the DFT code (2 atoms): 8 s on 8 vCPUs (AMD EPYC).", "PBEsol relaxation of a clean slab, 2 runs (80 atoms): 20 to 156 s each on 16 vCPUs (AMD EPYC).", "PBEsol single point of a clean slab, with the search for lower states, in the DFT code (80 atoms): 329 s on 16 vCPUs (AMD EPYC).", "PBEsol states of a free atom in the DFT code (1 atoms): 11 s on 8 vCPUs (AMD EPYC).", "PBEsol points that settle a saddle, and its search for lower states, in the DFT code, 2 runs (81 atoms): 234 to 763 s each on 16 vCPUs (AMD EPYC, Intel Xeon).", "PBEsol points that settle a minimum, and its search for lower states, in the DFT code, 2 runs (81 atoms): 174 to 205 s each on 16 vCPUs (AMD EPYC, Intel Xeon).", "RPBE relaxation of a bulk metal in the DFT code (2 atoms): 8 s on 8 vCPUs (AMD EPYC).", "RPBE relaxation of a clean slab, 2 runs (80 atoms): 16 to 174 s each on 16 vCPUs (AMD EPYC).", "RPBE single point of a clean slab, with the search for lower states, in the DFT code (80 atoms): 326 s on 16 vCPUs (AMD EPYC).", "RPBE states of a free atom in the DFT code (1 atoms): 11 s on 8 vCPUs (AMD EPYC).", "RPBE points that settle a saddle, and its search for lower states, in the DFT code, 4 runs (81 atoms): 275 to 435 s each on 16 vCPUs (AMD EPYC, Intel Xeon, Intel Xeon 6975P-C).", "RPBE points that settle a minimum, and its search for lower states, in the DFT code, 4 runs (81 atoms): 273 to 324 s each on 16 vCPUs (Intel Xeon, Intel Xeon 6975P-C).", "RPBE single points that steer the search in the DFT code, 3 runs (81 atoms): 47 to 196 s each on 16 vCPUs (Intel Xeon, Intel Xeon 6975P-C)."]}